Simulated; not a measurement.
{"formula": "Al2SiO5", "space_group": "Pnnm", "property": "relaxed structure and formation energy", "method": {"name": "r²SCAN", "program": "dft", "known_error": "On oxides and halides in our tests, it missed measured formation enthalpies by 0.07 eV per atom and volumes by 1% on average. Its competing phases and elements may have used one too. Put on one zero, their energies agreed within 0.13 meV per atom in nine of ten, but about one magnetic run in fifty ended in another state."}, "notes": ["A learned potential took the relaxation's first steps, and DFT finished it. No distortion of lower symmetry was looked for, except any that an order of spins or orbitals brings, so the crystal may be unstable against one.", "The hull is built from a list of measured and predicted phases of these elements, in the same method. Most of those were relaxed by a learned potential and then loosely by DFT, which in a few left the potential's cell as it was.", "A label such as Al1 counts that element's sites, in the structure's order.", "The formation energy is relative to fcc Al, diamond Si and O₂ molecules.", "The gap in r²SCAN is typically 20 to 30% too narrow, by our tests."], "structure": {"cell": {"a": 7.791, "b": 7.897, "c": 5.558}, "sites": [["Al", "4e", 0, 0, 0.2418], ["Al", "4g", 0.1297, 0.3612, 0], ["Si", "4g", 0.2462, 0.7484, 0], ["O", "4g", 0.0773, 0.1371, 0], ["O", "4g", 0.1029, 0.5999, 0], ["O", "4g", 0.4247, 0.6376, 0], ["O", "8h", 0.2298, 0.8666, 0.2396]], "relaxed_in": "r²SCAN", "before_relaxation": {"source": "a measured one from the Crystallography Open Database", "space_group": "Pnnm", "cell": {"a": 7.799, "b": 7.905, "c": 5.559}, "sites": [["Al", "4e", 0, 0, 0.242], ["Al", "4g", 0.1295, 0.361, 0], ["Si", "4g", 0.2461, 0.7478, 0], ["O", "4g", 0.0767, 0.1371, 0], ["O", "4g", 0.1028, 0.5998, 0], ["O", "4g", 0.4244, 0.6371, 0], ["O", "8h", 0.2306, 0.866, 0.2395]]}}, "values": {"formation_energy_eV_per_atom": -3.205, "energy_above_hull_meV_per_atom": 0, "cohesive_energy_eV_per_atom": 6.46, "band_gap_eV": 5.67, "gap_is_direct": true, "least_direct_gap_eV": 5.67, "density_g_per_cm3": 3.15, "volume_Å3_per_atom": 10.69, "magnetic_order": "none", "dimensions_of_bonding": 3, "is_polar": false, "nearest_neighbours_Å": {"Si–O": 1.62, "Al–O": 1.82}, "neighbours": {"Al1": "6 O (2 at 1.83, 2 at 1.89 and 2 at 2.08 Å) [AlO₆ octahedron, uneven bonds, angles 81 to 97°]", "Al2": "5 O (3 at 1.82, 1 at 1.84 and 1 at 1.90 Å) [distorted AlO₅ trigonal bipyramid]", "Si": "4 O (1 at 1.62, 2 at 1.63 and 1 at 1.64 Å) [SiO₄ tetrahedron, angles 101 to 112°]", "O1": "3 Al (1 at 1.82 and 2 at 1.83 Å)", "O2 and O3": "1 Si at 1.62 to 1.64 Å and 2 Al at 1.84 to 1.90 Å", "O4": "1 Si at 1.63 Å and 2 Al at 1.82 and 2.08 Å"}, "shortest_distances_of_other_pairs_Å": {"Al–Al": 2.69, "Al–Si": 3.05}, "lowest_mixture_of_other_formulas": [{"formula": "Al2O3", "space_group": "R-3c", "share_of_atoms": 0.625, "formation_energy_eV_per_atom": -3.308, "structure_is_from": "the Materials Project"}, {"formula": "SiO2", "space_group": "P3_221", "share_of_atoms": 0.375, "formation_energy_eV_per_atom": -3.021, "structure_is_from": "the Materials Project"}], "energy_above_that_mixture_meV_per_atom": -4}, "measured": ["Measured at 295 K: a = 7.799 Å, b = 7.905 Å and c = 5.559 Å (Pilati et al., Acta Crystallographica B, 1997; COD 2101671). The relaxed volume is 0.2% smaller. In the measured cell, the relaxed fractional coordinates put every atom within 0.01 Å of its measured place.", "The measured enthalpy of formation is −3.355 eV per atom, at 298 K, by calorimetry and phase equilibria, taken here to be of the form with space group Pnnm (assessed by Hemingway et al., American Mineralogist, 1991).", "The measured bulk modulus is 144.2 GPa, at room temperature, by high-pressure x-ray diffraction, on a single crystal (Burt et al., American Mineralogist, 2006).", "The measured longitudinal speed of sound is 9.76 km/s (quoted by Tennakoon et al., Scientific Reports, 2018).", "The measured transverse speed of sound is 5.65 km/s (quoted by Tennakoon et al., Scientific Reports, 2018).", "The measured Debye temperature is 838 K, from the elastic constants, on a single crystal (assessed by Robie, USGS Open-File Report 88-663, 1988).", "The measured heat capacity is 15.32 J/(K·mol of atoms), at 298 K, by calorimetry (assessed by Hemingway et al., American Mineralogist, 1991).", "The measured standard entropy is 11.42 J/(K·mol of atoms), at 298 K, from low-temperature heat capacities (assessed by Hemingway et al., American Mineralogist, 1991).", "The measured mean linear thermal expansion is 8.5 × 10⁻⁶/K, from room temperature to 1,273 K, by x-ray diffraction, on a powder (Hu et al., 2011).", "The measured linear thermal expansion is 13 × 10⁻⁶/K, along a, from room temperature to 1,273 K, by x-ray diffraction, on a powder (Hu et al., 2011). Expansion usually quickens as a crystal warms, so a value that takes in higher temperatures tends to lie above the one at 300 K. In this crystal's measurements, a, b and c should be those of about 7.80, 7.91 and 5.56 Å. They haven't been renamed to suit the calculated cell, which may name its axes otherwise, as may the papers.", "The measured linear thermal expansion is 2.8 × 10⁻⁶/K, along c, from room temperature to 1,273 K, by x-ray diffraction, on a powder (Hu et al., 2011). Expansion usually quickens as a crystal warms, so a value that takes in higher temperatures tends to lie above the one at 300 K. In this crystal's measurements, a, b and c should be those of about 7.80, 7.91 and 5.56 Å. They haven't been renamed to suit the calculated cell, which may name its axes otherwise, as may the papers.", "The measured refractive index is 1.643, for light polarised along a (quoted by the Handbook of Mineralogy). In this crystal's measurements, a, b and c should be those of about 7.80, 7.91 and 5.56 Å. They haven't been renamed to suit the calculated cell, which may name its axes otherwise, as may the papers.", "The measured refractive index is 1.636, for light polarised along b (quoted by the Handbook of Mineralogy). In this crystal's measurements, a, b and c should be those of about 7.80, 7.91 and 5.56 Å. They haven't been renamed to suit the calculated cell, which may name its axes otherwise, as may the papers.", "The measured refractive index is 1.632, for light polarised along c (quoted by the Handbook of Mineralogy). In this crystal's measurements, a, b and c should be those of about 7.80, 7.91 and 5.56 Å. They haven't been renamed to suit the calculated cell, which may name its axes otherwise, as may the papers.", "The measured quadrupole coupling of its Al atoms is 15.261 MHz, for ²⁷Al, the larger of two sites' couplings, by nuclear magnetic resonance, on a single crystal (quoted by Bräuniger, Molecules, 2024).", "The measured elastic constants include C₁₁ = 233.4 GPa, C₁₃ = 116.2 GPa, C₃₃ = 380.1 GPa, C₄₄ = 99.5 GPa and C₆₆ = 112.3 GPa, at room temperature, on a single crystal (quoted by Yousefpour and Bhattacharya, arXiv:2612.09144, 2026). In this crystal's measurements, a, b and c should be those of about 7.80, 7.91 and 5.56 Å. They haven't been renamed to suit the calculated cell, which may name its axes otherwise, as may the papers.", "A measured enthalpy of formation is usually for about 298 K, and from the elements in their standard states. It includes zero-point motion and the heat that the compound and its elements take up from 0 K, which a calculated formation energy leaves out.", "Measured: band gap 9.2 eV (andalusite, 300 K, normal-incidence specular reflectance).", "Measured: density 3.1 g/cm³ (andalusite).", "Measured: density 3.16 g/cm³ (andalusite, printed as specific gravity).", "Measured: density 3.15 g/cm³ (andalusite, specific gravity of mineral).", "Measured: formation enthalpy -2592 kJ/mol (298 K, NIST-JANAF thermochemical tables).", "Measured: formation enthalpy -2591.9 kJ/mol (andalusite, 298 K, adjusted within uncertainties for consistency among polymorphs, calorimetry and phase equilibria).", "Measured: formation enthalpy -2590 kJ/mol, or -3.355 eV/atom (298.15 K, solution calorimetry and heat capacities).", "Measured: volume 10.70 Å³/atom (298 K, diffraction).", "Measured: volume 10.71 Å³/atom (295 K, diffraction).", "Measured: volume 10.69 Å³/atom (diffraction)."], "notes_on_the_results": {"notes": ["Through its 6 O, Al1 shares edges with 2 Al, and corners with 4 Al (Al–O–Al 122 to 131°) and 4 Si. Through its 5 O, Al2 shares an edge with 1 Al, and corners with 4 Al (Al–O–Al 122 to 131°) and 4 Si. Through its 4 O, Si shares corners with 8 Al.", "Another structure of this formula, a measured one (COD 9001836) in space group P-1, lies 2 meV per atom below the crystal, which counts as a tie, and its volume is about 14% smaller.", "The relaxed crystal is itself among the listed phases, one from the Materials Project, and the Materials Project or the COD lists a sample in its space group.", "No moments survive from a start with parallel spins.", "The band gap is direct, at Γ."]}, "run_times": {"relaxation_and_ground_state": ["The learned potential PET-MAD, first guess at the structure, which DFT may not use (32 atoms): 15 s on 4 vCPUs (AMD EPYC).", "r²SCAN single point (32 atoms, 24 k-points, spin-polarised): 20 s on 4 vCPUs (AMD EPYC).", "r²SCAN single point (32 atoms, 120 k-points): 11 s on 16 vCPUs (AMD EPYC).", "r²SCAN relaxation (32 atoms, 24 k-points, 5 steps): 7 s on 16 vCPUs (AMD EPYC).", "r²SCAN single point with band energies (32 atoms, 24 k-points, bands at 55 k-points): 8 s on 16 vCPUs (AMD EPYC).", "r²SCAN single point with band energies (32 atoms, 24 k-points, bands at 4 k-points): 9 s on 4 vCPUs (AMD EPYC).", "Together these used 9.9 vCPU-minutes."]}}